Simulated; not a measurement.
{"formula": "TmCd3", "space_group": "Cmcm", "property": "surface energy and work function", "of": {"face": "(0 1 0)", "termination": "2 Cd, with Tm at 0.40 Å beneath it as cut"}, "method": {"name": "r²SCAN on a slab", "program": "our DFT code", "known_error": "In our r²SCAN tests, work functions were 0.2 eV too low on average and up to 0.7 (37 faces of 16 crystals), and five elements' mean surface energies within 21% of measurement; compounds' are untested."}, "notes": ["The surface stress is rough: in our test on one face of a metal, it went from 0.8 to 1.9 N/m with the mesh and the thickness.", "The cut breaks 23.6 Cd–Cd (3.14 to 3.28 Å), 11.8 Tm–Cd (3.16 Å) and 5.9 Tm–Tm (3.70 Å) bonds per nm², for the two new faces together.", "The slab is bare and stoichiometric. A learned potential (PET-OMat) chose its cut and starting positions, from which r²SCAN relaxed it. A reconstruction may have been missed, and no other thickness was tried.", "The remaining notes are on the crystal's structure and ground state.", "Tm is calculated as trivalent, with its 4f electrons held in the core, so their moment and levels are left out. Its PAW file is pslibrary's, regenerated with an added f projector that was set by agreement with VASP."], "caution": "The crystal's structure or ground state is in some doubt; see the notes after the results.", "structure": {"cell": {"a": 7.092, "b": 10.674, "c": 4.785}, "sites": [["Tm", "4c", 0, 0.1325, 0.25], ["Cd", "4c", 0, 0.677, 0.25], ["Cd", "8g", 0.2149, 0.4047, 0.25]], "relaxed_in": "r²SCAN", "starting_structure": "a measured one from the Crystallography Open Database", "slab": {"atoms": 24, "thickness_A": 16.0, "surface_cell": {"a": 4.78, "b": 7.09, "gamma": 90.0}}}, "values": {"surface_energy_J_per_m2": 0.98, "work_function_eV": 3.99, "tensile_surface_stress_averaged_over_directions_N_per_m": 0.7, "outer_atoms_move_out_from_slab_middle_A": {"Cd": -0.09}}, "ground_state": {"method": "r²SCAN", "program": "our DFT code", "energy_above_hull_meV_per_atom": 0, "magnetic_order_without_4f_moments": "none"}, "notes_on_the_results": {"notes": ["Another cut of this face gives 0.94 J/m².", "The remaining notes are on the crystal's structure and ground state.", "Only estimates put some other structures of this formula higher, so one may still be lower. They rest on stored DFT results in VASP's r²SCAN, shifted by a fit to the scale of our DFT code's r²SCAN. Only the shift depends on structures that a learned potential relaxed."]}, "run_times": {"this_property": ["The learned potential PET-OMat, first guess at the structure, which DFT may not use (8 atoms): 9 s on 4 vCPUs (AMD EPYC).", "The learned potential PET-OMat, screening and relaxations of candidate slabs, 3 runs (at most 112 atoms): from 24 s (1 face) to 2.0 min (12 faces) on 16 vCPUs (AMD EPYC), summing to 3.1 min.", "Our DFT code, r²SCAN relaxation in a fixed cell, 4 runs (24 atoms, cell with vacuum): from 34 s to 47 s (both of those: 48 k-points, 4 steps) on 16 vCPUs (AMD EPYC), summing to 2.5 min.", "Our DFT code, r²SCAN single point, 7 runs: from 18 s (8 atoms, 1,134 k-points) to 51 s (24 atoms, 96 k-points, cell with vacuum) on 16 vCPUs (AMD EPYC), summing to 4.3 min.", "Together these used 2.7 vCPU-hours.", "These runs were for 4 cuts of its faces together."]}}